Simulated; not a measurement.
{"film": "amorphous In–Ga–Zn oxide (In:Ga:Zn = 3:2:1)", "defect": "one added H", "series": "Added H atoms in amorphous In–Ga–Zn oxide (In:Ga:Zn = 3:2:1), from site to site", "method": "Plane-wave PAW DFT in our DFT code, at the one k-point (¼, ¼, ¼) and at the film's own fixed lattice. r²SCAN found the structures, with the middle of a smooth cutoff at 330 eV in the searches and then at 540 eV. HSE06, DD-PBE0 and HISS are single points at those structures, at 510 eV. DD-PBE0 has 1/ε∞ = 0.267 of exact exchange, by the film's calculated ε∞, and HISS is a double range-separated hybrid. An even number of electrons was relaxed without spin, and then tested for a lower magnetic state in r²SCAN, but in the hybrids only at saddles with a narrow gap. \"HSE06, relaxed\" is no single point, but has each structure converged again in HSE06. At each charge DFT relaxed starting structures about the site, and for a full shell that stayed there a learned potential proposed more. The lowest form at the site was taken, which needn't be the lowest in the cell. Where hops were searched, it then settled, step by step, into any lower minimum that it reaches with its electrons kept, either over less than 0.2 eV or, if that minimum is no hop away, by a way no higher than its lowest hop. Values are for the settled form unless they say otherwise. H was searched throughout one sphere, of radius 3.5 Å about an O, so its forms lie at different places. At +1 it's a hydroxyl. At −1 it was searched as H⁻ on metal, and separately as a hydroxyl beside two electrons that metals trap within 4.2 Å of the H, and a level takes the lower of those in each method unless it says otherwise. That second search mostly began by drawing two metals together as the O between them made way. It had no learned potential, hops or settling, so how fast its form arises is unknown, and charge 0 wasn't started from it. A hop moves an O or H by over 1.5 Å to another site, or changes what an H is bonded to. It keeps any trapped electrons at every minimum and saddle on its way, and in r²SCAN has a barrier back of at least 0.15 eV. Its barrier is r²SCAN's highest saddle over the start, with no zero-point energy or correction for images. Where it has several, those within 0.1 eV of that one were tested too, and some lower ones, as where its prefactor is large. Its rate adds the waiting time over any of them that lengthens the wait by a quarter or more in some method. An untested one may still be the slowest. A rate is along that one way, and counts no time in any minimum but the start. A hop's end may fall further. A single hop may be undone, so these aren't the activation energies of diffusion. Climbing-image nudged elastic bands (NEBs) ran towards the likeliest neighbouring minima. A saddle was sought at each hump, and any that converged was relaxed down both sides, until saddles, or NEBs with no hump, joined the two ends, or a few rounds had run. The lowest hops found are given, with each sort of end in turn. Rates are from harmonic transition-state theory with quantum modes and no thermal expansion, times Skodje and Truhlar's tunnelling factor for a parabolic barrier. A prefactor is one saddle's rate divided by exp(−barrier/kT), so it includes the zero-point energy, which the barrier leaves out. Every method's rate has r²SCAN's prefactor, in which any other mode within 15 cm⁻¹ of zero counts as 15. The modes are the whole cell's, at the lower cutoff. Structures and charges are r²SCAN's. In, Ga and Zn count as bonded to O within 2.65, 2.35 and 2.5 Å, and to H within 2.45, 2.2 and 2.25. A bond to O is broken or made if it passes that by 0.15 Å on both sides. Coordinates are in Å from the O, the vacant site, the H or the middle of two H.", "film's_making": "The film is modelled by 8 cubic, periodic and stoichiometric cells of 174 atoms, with no surface and no hydrogen of their own. A learned potential cooled each from a melt, at 10 K/ps from 1,900 to 700 K, at no pressure. r²SCAN relaxed the cells to zero pressure, though a cube keeps a shear stress of about 1 GPa, and aged them: it put a vacancy (neutral, and +2) or a proton at each O, or a hydride beside each metal atom, relaxed, undid that and relaxed again, and kept any form that was over 0.04 eV lower with no O–O or metal–metal bond. A wider search can still find lower ones. A sputtered or ALD film isn't made so, and its structure may differ.", "known_errors": "At 34 sites r²SCAN's search was repeated with twice the effort and another seed. Of their 50 lowest barriers, 37 stayed within 0.05 eV. The rest moved by a median of 24%, and three several-fold, mostly as the defect began in another form. At the full cutoff and with opposite finite differences, 12 hops' r²SCAN prefactors moved by 0.08 of a decade (root mean square; 20%), but the harmonic approximation itself wasn't tested. Converged again in cells eight times as large, in r²SCAN at the lower cutoff, 61 barriers moved by 0.10 eV (root mean square; 12% of their mean), and most where the defect rearranges the film widely. Nine more had saddles whose filled level lay over r²SCAN's conduction edge or within 0.3 eV of it, and at least four of those ionised. Even with their electrons kept at the defect, the nine fell by 25% on average (17% in HSE06 at those structures), and two by over 75%. At the same structures, 31 r²SCAN barriers differed in VASP by 0.05 eV (root mean square; 6%). Against the RPA at the same structures, 36 barriers of defects with H were on average 12% lower in r²SCAN, and 7 to 8% in HSE06 and DD-PBE0, while HISS's scattered by 12%. For 24 of bare vacancies, the root mean square difference was 5% in HSE06 and DD-PBE0, 10% in r²SCAN and 14% in HISS. ", "lab_check": "We found no measurement of single hops in a film, or of H⁻'s, so only H⁺'s long-range diffusion was tested. For H⁺ in crystalline In₂O₃, HSE06's diffusivity at 450 °C was 6 times the measured one, within our bar of 30 times, but its activation energy was 44% (0.21 eV) too high, which misses our bar of 25%. In amorphous InGaZnO₄, HSE06's diffusivity (a geometric mean of eight cells) was off from four measured ones by a factor of 12 (from the logarithms' root mean square), within the bar of 30, being about 12 times too low at 100 °C and 19 times too high at 400. Its activation energy was 54% (0.44 eV) over the slope through those four, which misses the bar of 25%, and the other methods' were 46 to 68% over. The search was widened after the first comparison, in which HSE06 had a factor of 14 and 61%. The four are from one study, by way of a later paper's figure, of films rich in H whose ratio we took to be 1:1:1, and don't lie on one line: deuterium's slope up to 200 °C is 0.89 eV, and H's from 300 °C is 1.29. In crystalline ZnO, where we set no bar as measured slopes disagree, HSE06's diffusivity at 300 °C was about 85 times two measured ones, which traps may lower. Models of films' anneals and transistors' drift that were built on like calculations have missed their tests against measurements.", "cell": {"atoms": "In36 Ga24 Zn12 O102", "side_Å": 13.09, "film's_density_g/cm³": 6.15}, "site": "cell 6, site 150, an O that was chosen at random, apart from its cell's others", "charges": [{"charge": "+1", "start": {"hydrogen_is": "a hydroxyl", "hydrogen": [{"nearest_O_Å": 1.028, "next_O_Å": 1.46, "between_those_O_Å": 2.49, "nearest_O's_metals": "Ga at 1.87 Å (4 O), In at 2.18 Å (6 O)", "Bader_charge_e": 0.64}]}, "search": "17 relaxations at neighbouring places, 32 NEBs and 39 saddles", "hops": [{"hop": "the proton moves to another O", "saddles_on_the_way": 3, "at_the_highest": "H turns on its O", "H_moves_Å": [2.69], "film's_change": {"furthest_move": "Ga by 1.22 Å", "move_over_0.5_Å": "1 Ga and 4 O", "bonds_broken": "2 In–O and 1 Ga–O", "bonds_made": "2 In–O and 2 Ga–O"}, "saddle": {"its_unstable_mode_moves_most": "H", "hydrogen": [{"nearest_O_Å": 0.971, "next_O_Å": 2.27, "between_those_O_Å": 2.65, "nearest_O's_metals": "Ga at 2.03 Å (5 O), In at 2.26 Å (6 O), In at 2.58 Å (6 O)", "Bader_charge_e": 0.58}], "atoms_within_3.5_Å_of_the_moving_H_xyz": "H 0.00 0.00 0.00; O -0.28 -0.62 -0.69; Ga -1.65 0.74 -1.32; O 1.48 1.32 -1.09; O -1.17 -0.12 1.98; In 0.99 -2.19 0.31; O -1.34 2.22 -0.24; O 1.63 -0.99 1.83; Ga 0.46 0.15 2.69; O 0.83 1.88 1.88; O -2.93 -0.51 -0.97; O -0.52 0.88 -2.98; Ga -0.78 2.74 1.48; Zn 3.01 0.25 -1.31; O -0.99 -3.14 0.71; In -2.04 -2.49 -0.99; In 2.28 2.57 0.48; Ga 0.83 2.45 -2.36", "imaginary_wavenumber_cm⁻¹": 510}, "end": {"hydrogen_is": "a hydroxyl", "hydrogen": [{"nearest_O_Å": 1.019, "next_O_Å": 1.61, "between_those_O_Å": 2.61, "nearest_O's_metals": "Ga at 1.88 Å (4 O), Ga at 1.89 Å (4 O)", "Bader_charge_e": 0.64}]}, "end_over_the_start_eV": {"r²SCAN": 0.89, "HSE06": 0.99, "DD-PBE0": 1.01, "HISS": 1.13}, "barrier_eV": {"r²SCAN": 1.17, "HSE06": 1.26, "DD-PBE0": 1.27, "HISS": 1.38, "HSE06, relaxed": 1.22}, "barrier's_range_across_methods": {"eV": 0.21, "percent_of_their_mean": 16}, "repeats": [{"method": "Exact exchange with RPA correlation in our DFT code, on r²SCAN's orbitals, with a screening cutoff of 200 eV and at the same k-point and structures. The program warns of so coarse a mesh, but in one InGaZnO₄ cell a 2×2×2 one moved a level and two barriers by under 0.01 eV (about 1% of a barrier).", "barrier_eV": 1.2}], "zero-point_change_eV": -0.03, "rates": {"100 °C": {"prefactor_THz": 56.0, "log10_of_the_rate_per_second": {"r²SCAN": -2.1, "HSE06": -3.3, "DD-PBE0": -3.4, "HISS": -4.9, "HSE06, relaxed": -2.8}, "range_in_decades": 2.8, "H's_rate_over_D's": 1.1}, "250 °C": {"prefactor_THz": 63.0, "log10_of_the_rate_per_second": {"r²SCAN": 2.5, "HSE06": 1.6, "DD-PBE0": 1.5, "HISS": 0.5, "HSE06, relaxed": 2.0}, "range_in_decades": 2.0, "H's_rate_over_D's": 1.1}, "400 °C": {"prefactor_THz": 71.0, "log10_of_the_rate_per_second": {"r²SCAN": 5.1, "HSE06": 4.4, "DD-PBE0": 4.3, "HISS": 3.5, "HSE06, relaxed": 4.7}, "range_in_decades": 1.6, "H's_rate_over_D's": 1.2}}, "notes": ["At the end, relaxing in HSE06 led to another structure, with a move of 0.7 Å, so that has no value."]}, {"hop": "the proton moves to another O", "saddles_on_the_way": 1, "H_moves_Å": [2.08], "film's_change": {"furthest_move": "O by 0.57 Å", "move_over_0.5_Å": "2 O and 1 Ga", "bonds_broken": "2 In–O", "bonds_made": "3 In–O and 1 Ga–O"}, "saddle": {"its_unstable_mode_moves_most": "H", "hydrogen": [{"nearest_O_Å": 1.221, "next_O_Å": 1.25, "between_those_O_Å": 2.46, "nearest_O's_metals": "Ga at 1.89 Å (4 O), Ga at 1.99 Å (4 O), In at 2.45 Å (6 O)", "Bader_charge_e": 0.61}], "atoms_within_3.5_Å_of_the_moving_H_xyz": "H 0.00 0.00 0.00; O -1.12 0.29 0.40; O 1.13 -0.21 -0.48; Ga -1.55 -1.55 0.49; Ga 0.64 0.60 -2.08; O 0.77 0.20 2.45; Ga -0.80 1.17 2.16; In 2.17 1.07 1.02; O -0.40 -2.61 -0.47; O -0.54 2.03 -1.91; O -0.38 -0.75 -2.82; Zn 2.75 -1.42 -0.69; O 0.07 2.71 1.70; O 2.07 2.37 -0.56; O -1.33 -1.76 2.37; In -2.53 1.94 -0.71; In 0.31 3.45 -0.40", "imaginary_wavenumber_cm⁻¹": 926}, "end": {"hydrogen_is": "a hydroxyl", "hydrogen": [{"nearest_O_Å": 0.983, "next_O_Å": 1.87, "between_those_O_Å": 2.84, "nearest_O's_metals": "Ga at 1.90 Å (4 O), In at 2.34 Å (6 O)", "Bader_charge_e": 0.59}]}, "end_over_the_start_eV": {"r²SCAN": 1.02, "HSE06": 1.15, "DD-PBE0": 1.17, "HISS": 1.35, "HSE06, relaxed": 1.13}, "barrier_eV": {"r²SCAN": 1.27, "HSE06": 1.41, "DD-PBE0": 1.44, "HISS": 1.65, "HSE06, relaxed": 1.41}, "barrier's_range_across_methods": {"eV": 0.38, "percent_of_their_mean": 26}, "zero-point_change_eV": -0.16, "rates": {"100 °C": {"prefactor_THz": 23000.0, "log10_of_the_rate_per_second": {"r²SCAN": -0.8, "HSE06": -2.7, "DD-PBE0": -3.1, "HISS": -6.0, "HSE06, relaxed": -2.7}, "range_in_decades": 5.1, "H's_rate_over_D's": 3.3}, "250 °C": {"prefactor_THz": 7000.0, "log10_of_the_rate_per_second": {"r²SCAN": 3.6, "HSE06": 2.2, "DD-PBE0": 2.0, "HISS": -0.1, "HSE06, relaxed": 2.3}, "range_in_decades": 3.6, "H's_rate_over_D's": 2.3}, "400 °C": {"prefactor_THz": 4000.0, "log10_of_the_rate_per_second": {"r²SCAN": 6.1, "HSE06": 5.0, "DD-PBE0": 4.8, "HISS": 3.2, "HSE06, relaxed": 5.1}, "range_in_decades": 2.8, "H's_rate_over_D's": 2.0}}, "notes": ["Its prefactor is unusually large, as the modes are much softer at the saddle. The harmonic rate may be too high."]}, {"hop": "the proton moves to another O", "saddles_on_the_way": 2, "H_moves_Å": [3.63], "film's_change": {"furthest_move": "O by 0.63 Å", "move_over_0.5_Å": "3 O and 1 Ga", "bonds_broken": "2 In–O", "bonds_made": "3 In–O and 2 Ga–O"}, "saddle": {"its_unstable_mode_moves_most": "H", "hydrogen": [{"nearest_O_Å": 1.168, "next_O_Å": 1.3, "between_those_O_Å": 2.4, "nearest_O's_metals": "Ga at 1.94 Å (5 O), Ga at 2.05 Å (5 O), In at 2.14 Å (6 O)", "Bader_charge_e": 0.62}], "atoms_within_3.5_Å_of_the_moving_H_xyz": "H 0.00 0.00 0.00; O 1.02 -0.38 -0.43; O -1.13 0.64 -0.09; In -0.13 0.10 -2.18; O 0.28 0.68 2.43; O 1.13 2.32 0.18; Ga 2.42 0.96 0.20; Ga 0.20 -1.17 2.43; Ga 1.36 -2.29 -0.54; In -0.86 2.23 1.37; Ga -2.98 0.38 -0.09; O 1.31 -2.33 1.49; O -1.30 -2.07 1.87; O -0.33 2.21 -2.53; O 0.58 -2.20 -2.54; O 3.09 -0.17 1.44", "imaginary_wavenumber_cm⁻¹": 891}, "end": {"hydrogen_is": "a hydroxyl", "hydrogen": [{"nearest_O_Å": 0.986, "next_O_Å": 1.93, "between_those_O_Å": 2.89, "nearest_O's_metals": "Ga at 1.90 Å (4 O), In at 2.26 Å (6 O), In at 2.42 Å (6 O)", "Bader_charge_e": 0.61}]}, "end_over_the_start_eV": {"r²SCAN": 0.68, "HSE06": 0.84, "DD-PBE0": 0.86, "HISS": 1.05, "HSE06, relaxed": 0.83}, "barrier_eV": {"r²SCAN": 1.32, "HSE06": 1.5, "DD-PBE0": 1.54, "HISS": 1.82, "HSE06, relaxed": 1.5}, "barrier's_range_across_methods": {"eV": 0.5, "percent_of_their_mean": 32}, "zero-point_change_eV": -0.17, "other_saddles_that_slow_it": [{"over_r²SCAN's_highest_eV": {"r²SCAN": -0.02, "HSE06": -0.07, "DD-PBE0": -0.08, "HISS": -0.19}, "imaginary_wavenumber_cm⁻¹": 560, "zero-point_change_eV": -0.13, "prefactor_THz": {"100 °C": 550.0, "250 °C": 250.0, "400 °C": 170.0}}], "rates": {"100 °C": {"prefactor_THz": 960.0, "log10_of_the_rate_per_second": {"r²SCAN": -3.1, "HSE06": -5.3, "DD-PBE0": -5.8, "HISS": -9.6, "HSE06, relaxed": -5.4}, "range_in_decades": 6.5, "H's_rate_over_D's": 2.3}, "250 °C": {"prefactor_THz": 350.0, "log10_of_the_rate_per_second": {"r²SCAN": 1.6, "HSE06": 0.0, "DD-PBE0": -0.3, "HISS": -3.0, "HSE06, relaxed": 0.0}, "range_in_decades": 4.5, "H's_rate_over_D's": 1.9}, "400 °C": {"prefactor_THz": 220.0, "log10_of_the_rate_per_second": {"r²SCAN": 4.2, "HSE06": 3.0, "DD-PBE0": 2.7, "HISS": 0.7, "HSE06, relaxed": 3.0}, "range_in_decades": 3.5, "H's_rate_over_D's": 1.7}}, "notes": ["Its rates, and H's over D's (in r²SCAN), count the other saddle given too, while the barrier and the prefactor beside them are those of r²SCAN's highest alone. A height over it is from single points at both saddles, as the search left them, with spin tested only at a narrow gap. Relaxed HSE06 takes HSE06's."]}]}, {"charge": "−1", "start": {"hydrogen_is": "H on metal", "hydrogen": [{"nearest_O_Å": 2.428, "its_metals": "In at 1.85 Å (5 O), In at 1.89 Å (5 O)", "Bader_charge_e": -0.45}]}, "search": "22 relaxations at neighbouring places, 18 NEBs and 26 saddles", "ionising": "It can give electrons to the conduction band, as it becomes a hydroxyl. In r²SCAN the lowest such way found has its top 0.85 eV over the start. That is only an upper bound, and has no rate, since the band lies well over its true edge at this k-point.", "hops": [{"hop": "H moves among the metals", "saddles_on_the_way": 1, "H_moves_Å": [2.29], "film's_change": {"furthest_move": "Zn by 0.65 Å", "move_over_0.5_Å": "1 Zn and 1 O", "bonds_broken": "1 Ga–O and 1 Zn–O", "bonds_made": "1 Zn–O"}, "saddle": {"its_unstable_mode_moves_most": "H", "hydrogen": [{"nearest_O_Å": 2.457, "its_metals": "Zn at 1.61 Å (3 O)", "Bader_charge_e": -0.45}], "atoms_within_3.5_Å_of_the_moving_H_xyz": "H 0.00 0.00 0.00; Zn -0.49 -1.08 1.09; Ga 1.47 -1.43 -1.25; O 1.97 -1.37 0.53; O 1.35 1.38 -1.56; In 0.19 2.48 -0.08; O -1.50 1.62 -1.20; O -2.16 -0.07 1.55; O 0.10 -1.07 -2.51; Ga -2.65 0.86 0.05; In 2.26 0.36 1.68; O 0.42 -0.26 2.81; In -0.37 1.04 -2.81; O -1.27 2.57 1.46; O 1.69 2.41 1.42; O -0.31 -2.97 1.54; In -1.15 1.16 2.96", "imaginary_wavenumber_cm⁻¹": 210}, "end": {"hydrogen_is": "H on metal", "hydrogen": [{"nearest_O_Å": 2.399, "its_metals": "Zn at 1.64 Å (3 O), Ga at 1.77 Å (4 O)", "Bader_charge_e": -0.46}]}, "end_over_the_start_eV": {"r²SCAN": 0.29, "HSE06": 0.35, "DD-PBE0": 0.35, "HISS": 0.38, "HSE06, relaxed": 0.36}, "barrier_eV": {"r²SCAN": 0.48, "HSE06": 0.54, "DD-PBE0": 0.55, "HISS": 0.6, "HSE06, relaxed": 0.54}, "barrier's_range_across_methods": {"eV": 0.12, "percent_of_their_mean": 22}, "repeats": [{"method": "Exact exchange with RPA correlation in our DFT code, on r²SCAN's orbitals, with a screening cutoff of 200 eV and at the same k-point and structures. The program warns of so coarse a mesh, but in one InGaZnO₄ cell a 2×2×2 one moved a level and two barriers by under 0.01 eV (about 1% of a barrier).", "barrier_eV": 0.57}], "zero-point_change_eV": -0.06, "rates": {"100 °C": {"prefactor_THz": 17.0, "log10_of_the_rate_per_second": {"r²SCAN": 6.7, "HSE06": 5.9, "DD-PBE0": 5.9, "HISS": 5.1, "HSE06, relaxed": 6.0}, "range_in_decades": 1.6, "H's_rate_over_D's": 1.4}, "250 °C": {"prefactor_THz": 12.0, "log10_of_the_rate_per_second": {"r²SCAN": 8.4, "HSE06": 7.9, "DD-PBE0": 7.8, "HISS": 7.3, "HSE06, relaxed": 7.9}, "range_in_decades": 1.1, "H's_rate_over_D's": 1.3}, "400 °C": {"prefactor_THz": 10.0, "log10_of_the_rate_per_second": {"r²SCAN": 9.4, "HSE06": 9.0, "DD-PBE0": 8.9, "HISS": 8.5, "HSE06, relaxed": 9.0}, "range_in_decades": 0.9, "H's_rate_over_D's": 1.3}}}, {"hop": "H moves among the metals", "saddles_on_the_way": 1, "H_moves_Å": [2.8], "film's_change": {"furthest_move": "O by 0.97 Å", "move_over_0.5_Å": "2 O and 1 Zn", "bonds_broken": "1 In–O, 1 Ga–O and 1 Zn–O", "bonds_made": "2 In–O and 1 Zn–O"}, "saddle": {"its_unstable_mode_moves_most": "H", "hydrogen": [{"nearest_O_Å": 2.171, "its_metals": "In at 1.71 Å (5 O), In at 2.44 Å (5 O)", "Bader_charge_e": -0.33}], "atoms_within_3.5_Å_of_the_moving_H_xyz": "H 0.00 0.00 0.00; In 0.47 -0.85 1.41; O -0.72 0.71 -1.92; O -0.02 2.15 1.01; In -1.68 1.75 -0.24; O -0.71 -2.38 0.22; Ga 0.85 0.31 -2.72; Ga -0.64 -2.30 -1.63; O 2.58 0.04 1.32; Ga 3.03 -0.37 -0.38; O 2.42 0.64 -1.83; O 0.78 -1.60 -2.57; O -1.61 -1.19 2.62; Zn 1.51 3.05 0.06; Zn -2.52 -2.09 0.97", "imaginary_wavenumber_cm⁻¹": 186}, "end": {"hydrogen_is": "H on metal", "hydrogen": [{"nearest_O_Å": 2.429, "its_metals": "In at 1.76 Å (4 O), Ga at 1.79 Å (4 O)", "Bader_charge_e": -0.42}]}, "end_over_the_start_eV": {"r²SCAN": 0.08, "HSE06": 0.14, "DD-PBE0": 0.14, "HISS": 0.14, "HSE06, relaxed": 0.12}, "barrier_eV": {"r²SCAN": 0.52, "HSE06": 0.52, "DD-PBE0": 0.52, "HISS": 0.54, "HSE06, relaxed": 0.52}, "barrier's_range_across_methods": {"eV": 0.02, "percent_of_their_mean": 4}, "zero-point_change_eV": -0.03, "rates": {"100 °C": {"prefactor_THz": 3.5, "log10_of_the_rate_per_second": {"r²SCAN": 5.6, "HSE06": 5.5, "DD-PBE0": 5.5, "HISS": 5.3, "HSE06, relaxed": 5.6}, "range_in_decades": 0.3, "H's_rate_over_D's": 1.4}, "250 °C": {"prefactor_THz": 3.2, "log10_of_the_rate_per_second": {"r²SCAN": 7.5, "HSE06": 7.5, "DD-PBE0": 7.5, "HISS": 7.3, "HSE06, relaxed": 7.5}, "range_in_decades": 0.2, "H's_rate_over_D's": 1.3}, "400 °C": {"prefactor_THz": 3.1, "log10_of_the_rate_per_second": {"r²SCAN": 8.6, "HSE06": 8.6, "DD-PBE0": 8.6, "HISS": 8.5, "HSE06, relaxed": 8.6}, "range_in_decades": 0.2, "H's_rate_over_D's": 1.2}}}]}], "note_on_the_runs": "A run of rough relaxations has up to four, with the time of all and the steps of the longest.", "run_times": ["rough r²SCAN relaxations of a search, in our DFT code, 11 runs (175 atoms): 67 to 500 s each on 8 vCPUs (AMD EPYC).", "rough r²SCAN bands, with their saddles and descents, in our DFT code, 50 runs (175 atoms): 117 to 2,235 s each on 8 vCPUs (AMD EPYC, Intel Xeon).", "r²SCAN saddle search and single point, in our DFT code, 6 runs (175 atoms): 194 to 331 s each on 8 vCPUs (AMD EPYC).", "single points in HSE06, DD-PBE0, HISS, with the search for lower states, in our DFT code, 9 runs (175 atoms): 38 to 41 s each on one H200.", "HSE06 saddle search and single point, in our DFT code, 5 runs (175 atoms): 29 to 58 s each on one H200.", "r²SCAN relaxation and single point, in our DFT code, 5 runs (175 atoms): 152 to 320 s each on 8 vCPUs (AMD EPYC).", "HSE06 relaxation and single point, in our DFT code, 5 runs (175 atoms): 20 to 27 s each on one H200.", "the whole cell's rough r²SCAN force constants, by finite differences, in our DFT code, 7 runs (175 atoms): 177 to 213 s each on one H200.", "single point with r²SCAN, then the RPA, in our DFT code, 4 runs (175 atoms): 102 to 109 s each on one H100.", "single points in HSE06, DD-PBE0, HISS, with the search for lower states, in our DFT code (175 atoms): 40 s on one H100.", "the whole cell's rough r²SCAN force constants, by finite differences, in our DFT code (175 atoms): 326 s on one H100.", "single points in r²SCAN, HSE06, DD-PBE0, HISS, with the search for lower states, in our DFT code, 2 runs (175 atoms): 46 to 49 s each on one H100."]}